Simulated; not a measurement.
{"formula": "Ca4MgRu", "space_group": "C2/c", "property": "magnetic ground state among collinear orders", "method": {"name": "r²SCAN", "program": "dft", "known_error": "On metals with no moment on V to Ni or in an f shell in our tests, it told rightly whether a magnet has a net moment or is an antiferromagnet in 4 of 7, gave moments to 7 of 18 that have no magnetic order, and made weak magnets' moments several times too large. Its competing phases and elements may have used any of our builds. Put on one zero, their energies agreed within 0.13 meV per atom in nine of ten, but about one magnetic run in fifty ended in another state."}, "notes": ["The moments are spins alone, and a site's is that within a sphere whose radius is about 0.4 of its atom's shortest bond.", "r²SCAN can give a metal moments that are too large, or that the real one lacks, and can choose the wrong order."], "caution": "Some of these results are doubtful; see the notes after them.", "values": {"magnetic_order": "antiferromagnetic", "kind_of_order_is_decided_in_this_method": true, "net_moment_μB_per_formula_unit": 0.0, "site_moments_μB": {"Mg": [0.04, -0.04], "Ru": [0.87, -0.87]}, "list_of_orders": [{"order": "the ground state's order (spins opposed in none of the Ru–Ru pairs at 3.02 Å and all at 8.40 Å)", "energy_meV_per_magnetic_atom": -9.0}, {"order": "spins opposed in none of the Ru–Ru pairs at 3.02 Å and half at 8.40 Å", "energy_meV_per_magnetic_atom": -2.4}, {"order": "parallel spins", "energy_meV_per_magnetic_atom": 0}, {"order": "spins opposed in half of the Ru–Ru pairs at 3.02 Å and half at 8.40 Å (0.6 μB on Ru)", "energy_meV_per_magnetic_atom": 67}]}, "structure": {"cell": {"a": 9.413, "b": 13.952, "c": 6.042, "beta": 108.76}, "sites": [["Ca", "8f", 0.1064, 0.1666, 0.0566], ["Ca", "8f", 0.2231, 0.423, 0.3645], ["Mg", "4e", 0, 0.6228, 0.25], ["Ru", "4e", 0, 0.0007, 0.25]], "relaxed_in": "r²SCAN", "starting_structure": "a calculated one from the Alexandria database"}, "ground_state": {"method": "r²SCAN", "program": "dft", "energy_above_hull_meV_per_atom": 79}, "notes_on_the_results": {"notes": ["By their coarse meshes of k-points, the list's energies can be several meV off.", "Spins are parallel out to 6.04 Å, and opposed in all of the Ru–Ru pairs at 8.40 Å and in all at 8.42 Å. The spins form alternating (010) layers, 7.0 Å apart.", "This is the lowest state found from ten collinear starts. The list's distances and energies, per Ru, are from rougher runs with fewer k-points, on the structure relaxed from parallel spins. With the full k-points, and relaxed only where that promised a gain, this state lies 7.2 meV per Ru below parallel spins. Relaxing this order promised next to no gain, so its structure is the one to which the parallel start relaxed. The list leaves out further states, from +69 up.", "The ground state leaves out spin–orbit coupling, which is strong on Ru, and can change or remove the moments, and with them the order and any gap."]}}